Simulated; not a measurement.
{"material": "amorphous Zr₁O₁.₄₅N₀.₃₆ on Si", "family": "amorphous insulators on silicon, germanium and other cubic channels", "design": {"channel": "Si", "host": "Zr", "guest": null, "share": 0.4, "nitrogen": 0.2}, "what": "one periodic stack of amorphous Zr₁O₁.₄₅N₀.₃₆ and Si(001), with two interfaces", "formula": "Zr41N18O71Si88", "method": "A stack is periodic, with two abrupt interfaces on Si(001), and has no native oxide, interlayer, hydrogen or fixed charge. The insulator has just enough extra anions to take the electrons of the faces' cut bonds. The insulator was melted and quenched between the faces by the learned potential PET-MAD, with every mass set to 25 u, under restraints that keep the channel whole, its back bonds free of anions, the anions apart and the film unpolarised. Then r²SCAN relaxed it for up to about eight steps at one k-point, with the channel's inner planes held, and lined up the two sides by the potentials at their atoms. The insulator's edges are medians over 6 cells of the glass alone, which PET-MAD quenched and r²SCAN relaxed. They are from PBE0 with 1/ε∞ of exact exchange, in one snapshot of PET-MAD's zero-point and 300 K vibrations. The channel's edges are HSE06's at r²SCAN's lattice, with the valence edge raised as spin–orbit coupling raises r²SCAN's. The code is our DFT code, but for the channel's lattice and spin–orbit shift and the glass's ε∞, which are VASP's.", "check_against_measurements": {"summary": "This method failed its check, against internal photoemission from one group on 12 channels and photoemission from seven groups on silicon. Between channels, a change in the insulator's conduction edge over the channel's valence edge was 0.68 eV off (root mean square), where 0.5 was allowed and predicting no change gives 0.70. A change of insulator was 0.69 eV off for electrons, against 0.64, and 0.87 for holes, against 0.92. Without silica, both were about twice as far off as predicting no change. Against internal photoemission, the conduction edges of insulators other than silica lay 0.5 eV too low on silicon, on average, and 0.5 eV too high on germanium. Barriers for holes were 0.7 eV too high on average, and Al₂O₃'s and HfO₂'s on silicon 0.9 to 2.3 eV too high. Nine of the alloy channels weren't compared, SiGe among them. The channel's gap, which the barrier for electrons subtracts, is unchecked, as are the density, the permittivity and the bonds.", "properties": {}}, "caveats": ["The potential feels no long-range field, and it sets where the ions near the interface end up, and so the interface's dipole. Melting eight pairs again in r²SCAN moved their mean barriers by up to 0.7 eV, and the standard errors leave that out.", "A stack has a gap if r²SCAN gives it over 0.3 eV at its one k-point. The others are averaged in, and the mean is unsound if they are the majority.", "By our own rule, a cell is partly crystallised if its cations' strongest Bragg peak is over half a perfect crystal's. Glassy ones have 0.15 to 0.4 of it, and some lie between.", "The hybrid's gaps of these glasses can miss those of real films by about 2 eV either way. Silica's is 9.9 eV against a measured 8.9 (Afanas'ev and Stesmans, 2000)."], "why_null": "On silicon, melts by this potential put the conduction edges of Al₂O₃, AlN and ZrO₂ 0.9 to 1.7 eV below those from internal photoemission, so such melts' barriers are left null where the cations are mostly Al or mostly Zr.", "against_photoemission": "This very pair wasn't compared. In the check's ZrO₂ on Si, the insulator's conduction edge over the channel's valence edge is 0.57 eV below the median of 3 series of measurements (whose values span 1.0 eV), and the barrier for holes is 0.30 eV above the median of 3 series of measurements (whose values span 0.6 eV). Nitrogen moves the valence edge, and this design may miss by another amount.", "this_stack": {"electron_barrier_ev": null, "hole_barrier_ev": null, "r2scan_gap_at_one_k_point_ev": 0.71}, "mean_of_all_stacks": {"electron_barrier_ev": null, "hole_barrier_ev": null, "percent_with_a_gap": 100.0}, "partly_crystallised": false, "strongest_bragg_peak_of_the_cations": 0.321, "mean_atom_of_the_channel_faces": {"bonds_to_insulator_anions": 2.062, "bonds_to_insulator_cations": 0.0, "bonds_along_the_face": 0.0, "share_with_under_four_bonds": 0.0}, "largest_force_left_ev_angstrom": 0.09, "quench_ps": 13.8, "structure_from_learned_potential": {"lattice_angstrom": [[10.88, 0.0, 0.0], [0.0, 10.88, 0.0], [0.0, 0.0, 29.908]], "sites_fractional": [["Si", 0.0344, 0.0238, 0.4563], ["Si", 0.2527, 0.2241, 0.4572], ["Si", 0.0164, 0.5349, 0.4556], ["Si", 0.2306, 0.7338, 0.454], ["Si", 0.532, 0.0332, 0.4595], ["Si", 0.7226, 0.2341, 0.4574], ["Si", 0.5329, 0.5063, 0.4553], ["Si", 0.7223, 0.7335, 0.4547], ["Si", 0.1334, 0.3805, 0.4163], ["Si", 0.3872, 0.123, 0.4084], ["Si", 0.1284, 0.8772, 0.4084], ["Si", 0.377, 0.6174, 0.4134], ["Si", 0.6314, 0.372, 0.4057], ["Si", 0.8728, 0.1232, 0.4149], ["Si", 0.6243, 0.8831, 0.4114], ["Si", 0.874, 0.6336, 0.4093], ["Si", 0.0003, 0.2537, 0.3685], ["Si", 0.2552, 0.0015, 0.3636], ["Si", 0.0008, 0.7542, 0.3636], ["Si", 0.2513, 0.4993, 0.3657], ["Si", 0.5014, 0.2522, 0.3624], ["Si", 0.7535, 0.0013, 0.3654], ["Si", 0.4972, 0.7519, 0.3665], ["Si", 0.7547, 0.5026, 0.3632], ["Si", 0.125, 0.125, 0.3183], ["Si", 0.375, 0.375, 0.3183], ["Si", 0.125, 0.625, 0.3183], ["Si", 0.375, 0.875, 0.3183], ["Si", 0.625, 0.125, 0.3183], ["Si", 0.875, 0.375, 0.3183], ["Si", 0.625, 0.625, 0.3183], ["Si", 0.875, 0.875, 0.3183], ["Si", 0.0, 0.0, 0.2728], ["Si", 0.25, 0.25, 0.2728], ["Si", 0.0, 0.5, 0.2728], ["Si", 0.25, 0.75, 0.2728], ["Si", 0.5, 0.0, 0.2728], ["Si", 0.75, 0.25, 0.2728], ["Si", 0.5, 0.5, 0.2728], ["Si", 0.75, 0.75, 0.2728], ["Si", 0.125, 0.375, 0.2274], ["Si", 0.375, 0.125, 0.2274], ["Si", 0.125, 0.875, 0.2274], ["Si", 0.375, 0.625, 0.2274], ["Si", 0.625, 0.375, 0.2274], ["Si", 0.875, 0.125, 0.2274], ["Si", 0.625, 0.875, 0.2274], ["Si", 0.875, 0.625, 0.2274], ["Si", 0.0, 0.25, 0.1819], ["Si", 0.25, 0.0, 0.1819], ["Si", 0.0, 0.75, 0.1819], ["Si", 0.25, 0.5, 0.1819], ["Si", 0.5, 0.25, 0.1819], ["Si", 0.75, 0.0, 0.1819], ["Si", 0.5, 0.75, 0.1819], ["Si", 0.75, 0.5, 0.1819], ["Si", 0.125, 0.125, 0.1364], ["Si", 0.375, 0.375, 0.1364], ["Si", 0.125, 0.625, 0.1364], ["Si", 0.375, 0.875, 0.1364], ["Si", 0.625, 0.125, 0.1364], ["Si", 0.875, 0.375, 0.1364], ["Si", 0.625, 0.625, 0.1364], ["Si", 0.875, 0.875, 0.1364], ["Si", 0.0078, 0.9955, 0.0909], ["Si", 0.2494, 0.2538, 0.0898], ["Si", 0.9979, 0.5029, 0.0906], ["Si", 0.2502, 0.752, 0.0879], ["Si", 0.4941, 0.0065, 0.0888], ["Si", 0.7435, 0.255, 0.0889], ["Si", 0.5006, 0.4964, 0.0905], ["Si", 0.7495, 0.753, 0.0923], ["Si", 0.1301, 0.3874, 0.0454], ["Si", 0.3711, 0.1351, 0.0398], ["Si", 0.1352, 0.8854, 0.0382], ["Si", 0.3693, 0.6118, 0.0458], ["Si", 0.6199, 0.3808, 0.0385], ["Si", 0.8772, 0.1235, 0.0507], ["Si", 0.6313, 0.8847, 0.0477], ["Si", 0.8698, 0.6268, 0.0459], ["Si", 0.0048, 0.2468, 0.0075], ["Si", 0.2206, 0.0591, 0.9871], ["Si", 0.9805, 0.7688, 0.003], ["Si", 0.2622, 0.4765, 0.9831], ["Si", 0.4817, 0.2663, 0.9896], ["Si", 0.7803, 0.9857, 0.0015], ["Si", 0.5163, 0.7362, 0.0111], ["Si", 0.7238, 0.537, 0.9953], ["N", 0.8581, 0.6859, 0.5861], ["N", 0.9914, 0.961, 0.8933], ["Zr", 0.5772, 0.7888, 0.8362], ["O", 0.9848, 0.5806, 0.8755], ["Zr", 0.4292, 0.1127, 0.5461], ["Zr", 0.941, 0.4354, 0.9186], ["O", 0.9901, 0.794, 0.8312], ["N", 0.7633, 0.0524, 0.9504], ["N", 0.6968, 0.6203, 0.8303], ["N", 0.3079, 0.9876, 0.5796], ["Zr", 0.4347, 0.262, 0.8218], ["Zr", 0.2219, 0.0438, 0.7697], ["N", 0.1554, 0.3225, 0.6343], ["Zr", 0.6479, 0.5127, 0.8882], ["Zr", 0.7897, 0.2686, 0.8149], ["O", 0.961, 0.3849, 0.8025], ["Zr", 0.4489, 0.8015, 0.7402], ["O", 0.472, 0.118, 0.8662], ["N", 0.6148, 0.2186, 0.7953], ["Zr", 0.358, 0.5354, 0.8449], ["O", 0.8482, 0.2111, 0.7518], ["O", 0.954, 0.5171, 0.5046], ["Zr", 0.6997, 0.7868, 0.5678], ["N", 0.447, 0.4491, 0.7889], ["Zr", 0.8747, 0.9537, 0.836], ["Zr", 0.3205, 0.0015, 0.8731], ["O", 0.1354, 0.1174, 0.7107], ["N", 0.6328, 0.189, 0.6845], ["O", 0.2552, 0.1452, 0.833], ["Zr", 0.6451, 0.347, 0.5427], ["Zr", 0.7744, 0.5608, 0.6302], ["O", 0.4444, 0.6924, 0.7984], ["O", 0.0156, 0.4844, 0.5934], ["O", 0.2146, 0.3194, 0.7609], ["O", 0.2203, 0.552, 0.7965], ["O", 0.4469, 0.8156, 0.9721], ["O", 0.6552, 0.7055, 0.6366], ["Zr", 0.024, 0.6327, 0.5504], ["Zr", 0.9505, 0.068, 0.7261], ["O", 0.3079, 0.5838, 0.9477], ["O", 0.058, 0.8186, 0.5703], ["N", 0.8253, 0.9545, 0.7642], ["Zr", 0.1882, 0.8357, 0.6841], ["O", 0.7658, 0.2408, 0.5944], ["Zr", 0.5659, 0.0917, 0.75], ["O", 0.8524, 0.9612, 0.6737], ["O", 0.0874, 0.945, 0.6404], ["O", 0.0452, 0.1149, 0.7916], ["N", 0.0988, 0.1563, 0.9732], ["O", 0.7509, 0.789, 0.5046], ["O", 0.5273, 0.924, 0.7864], ["O", 0.4572, 0.8757, 0.8795], ["O", 0.6128, 0.6401, 0.9855], ["O", 0.5022, 0.7395, 0.5713], ["O", 0.5786, 0.9246, 0.6973], ["Zr", 0.1911, 0.5123, 0.6267], ["Zr", 0.0676, 0.7829, 0.896], ["Zr", 0.7394, 0.0915, 0.6295], ["O", 0.5504, 0.2026, 0.9475], ["O", 0.8766, 0.8725, 0.991], ["O", 0.4729, 0.6161, 0.7117], ["Zr", 0.5063, 0.3119, 0.6508], ["O", 0.396, 0.147, 0.7631], ["Zr", 0.2026, 0.2708, 0.9188], ["O", 0.227, 0.6878, 0.8624], ["O", 0.8944, 0.1979, 0.6685], ["O", 0.2289, 0.8702, 0.9151], ["O", 0.1321, 0.1367, 0.4566], ["O", 0.3546, 0.3522, 0.9703], ["Zr", 0.4279, 0.9854, 0.6471], ["O", 0.6262, 0.6219, 0.4651], ["O", 0.6415, 0.7318, 0.752], ["Zr", 0.3179, 0.5131, 0.7405], ["O", 0.1163, 0.6451, 0.4747], ["N", 0.6079, 0.1537, 0.4852], ["O", 0.8549, 0.7068, 0.6825], ["O", 0.2726, 0.3657, 0.8586], ["Zr", 0.981, 0.2975, 0.6148], ["O", 0.3129, 0.2093, 0.508], ["Zr", 0.3629, 0.7421, 0.9209], ["O", 0.6406, 0.4424, 0.6686], ["Zr", 0.9988, 0.5834, 0.7039], ["O", 0.8891, 0.4471, 0.6711], ["N", 0.9936, 0.6343, 0.7668], ["O", 0.4658, 0.9731, 0.5044], ["Zr", 0.7679, 0.321, 0.7037], ["N", 0.7723, 0.5063, 0.9423], ["O", 0.495, 0.6432, 0.883], ["Zr", 0.8912, 0.56, 0.8183], ["O", 0.7766, 0.3233, 0.4971], ["O", 0.1681, 0.486, 0.6974], ["O", 0.6839, 0.4934, 0.579], ["O", 0.213, 0.6315, 0.5714], ["O", 0.2853, 0.0918, 0.9345], ["O", 0.14, 0.4289, 0.9476], ["Zr", 0.1096, 0.0002, 0.5691], ["N", 0.0885, 0.6912, 0.6569], ["Zr", 0.6455, 0.0854, 0.9013], ["Zr", 0.9361, 0.1188, 0.9209], ["O", 0.0974, 0.8988, 0.7424], ["O", 0.7987, 0.4104, 0.8626], ["O", 0.5648, 0.0279, 0.6052], ["O", 0.034, 0.9812, 0.5079], ["O", 0.3834, 0.5013, 0.6257], ["O", 0.7481, 0.4422, 0.7599], ["O", 0.3925, 0.3691, 0.6997], ["O", 0.5216, 0.4332, 0.5026], ["O", 0.0166, 0.1516, 0.58], ["Zr", 0.6016, 0.5525, 0.7707], ["N", 0.3596, 0.7962, 0.6457], ["O", 0.2646, 0.7163, 0.7364], ["O", 0.0251, 0.71, 0.9553], ["O", 0.9139, 0.3014, 0.9674], ["N", 0.8043, 0.136, 0.8642], ["O", 0.249, 0.9056, 0.8145], ["Zr", 0.942, 0.8198, 0.6297], ["O", 0.5148, 0.3974, 0.8706], ["O", 0.7932, 0.9278, 0.5934], ["N", 0.0398, 0.2706, 0.8864], ["O", 0.2868, 0.7912, 0.4997], ["O", 0.3729, 0.1606, 0.6588], ["O", 0.3374, 0.9483, 0.7163], ["Zr", 0.4782, 0.6511, 0.6408], ["Zr", 0.1484, 0.7336, 0.7946], ["Zr", 0.2336, 0.2656, 0.6921], ["O", 0.7084, 0.9071, 0.8611], ["Zr", 0.3273, 0.791, 0.5632], ["O", 0.5059, 0.2647, 0.5828], ["Zr", 0.7516, 0.846, 0.7174], ["Zr", 0.1118, 0.288, 0.8166]]}, "structure_after_r2scan": {"lattice_angstrom": [[10.88, 0.0, 0.0], [0.0, 10.88, 0.0], [0.0, 0.0, 29.908]], "sites_fractional": [["Si", 0.0329, 0.0188, 0.4551], ["Si", 0.2486, 0.2188, 0.4575], ["Si", 0.0174, 0.5301, 0.453], ["Si", 0.2287, 0.7304, 0.4537], ["Si", 0.5312, 0.0316, 0.4588], ["Si", 0.724, 0.2315, 0.4567], ["Si", 0.5311, 0.5051, 0.454], ["Si", 0.7229, 0.7286, 0.4539], ["Si", 0.1347, 0.3772, 0.4159], ["Si", 0.3856, 0.1215, 0.4092], ["Si", 0.1295, 0.8752, 0.4082], ["Si", 0.3761, 0.6166, 0.4134], ["Si", 0.6317, 0.3702, 0.4058], ["Si", 0.8724, 0.1196, 0.415], ["Si", 0.6254, 0.8808, 0.4119], ["Si", 0.8738, 0.63, 0.4084], ["Si", 0.0002, 0.2515, 0.3682], ["Si", 0.2549, 0.0011, 0.3634], ["Si", 0.0002, 0.7532, 0.3631], ["Si", 0.251, 0.4987, 0.3652], ["Si", 0.5001, 0.2511, 0.3625], ["Si", 0.7525, 1.0, 0.3649], ["Si", 0.4973, 0.7512, 0.3665], ["Si", 0.753, 0.5008, 0.3625], ["Si", 0.125, 0.125, 0.3183], ["Si", 0.375, 0.375, 0.3183], ["Si", 0.125, 0.625, 0.3183], ["Si", 0.375, 0.875, 0.3183], ["Si", 0.625, 0.125, 0.3183], ["Si", 0.875, 0.375, 0.3183], ["Si", 0.625, 0.625, 0.3183], ["Si", 0.875, 0.875, 0.3183], ["Si", 0.0, 0.0, 0.2728], ["Si", 0.25, 0.25, 0.2728], ["Si", 0.0, 0.5, 0.2728], ["Si", 0.25, 0.75, 0.2728], ["Si", 0.5, 0.0, 0.2728], ["Si", 0.75, 0.25, 0.2728], ["Si", 0.5, 0.5, 0.2728], ["Si", 0.75, 0.75, 0.2728], ["Si", 0.125, 0.375, 0.2274], ["Si", 0.375, 0.125, 0.2274], ["Si", 0.125, 0.875, 0.2274], ["Si", 0.375, 0.625, 0.2274], ["Si", 0.625, 0.375, 0.2274], ["Si", 0.875, 0.125, 0.2274], ["Si", 0.625, 0.875, 0.2274], ["Si", 0.875, 0.625, 0.2274], ["Si", 0.0, 0.25, 0.1819], ["Si", 0.25, 0.0, 0.1819], ["Si", 0.0, 0.75, 0.1819], ["Si", 0.25, 0.5, 0.1819], ["Si", 0.5, 0.25, 0.1819], ["Si", 0.75, 0.0, 0.1819], ["Si", 0.5, 0.75, 0.1819], ["Si", 0.75, 0.5, 0.1819], ["Si", 0.125, 0.125, 0.1364], ["Si", 0.375, 0.375, 0.1364], ["Si", 0.125, 0.625, 0.1364], ["Si", 0.375, 0.875, 0.1364], ["Si", 0.625, 0.125, 0.1364], ["Si", 0.875, 0.375, 0.1364], ["Si", 0.625, 0.625, 0.1364], ["Si", 0.875, 0.875, 0.1364], ["Si", 0.0071, 0.9953, 0.0908], ["Si", 0.2497, 0.2527, 0.0898], ["Si", 0.998, 0.5022, 0.0908], ["Si", 0.2507, 0.7506, 0.088], ["Si", 0.4948, 0.0047, 0.0891], ["Si", 0.7433, 0.2539, 0.0891], ["Si", 0.501, 0.4959, 0.091], ["Si", 0.75, 0.7515, 0.0923], ["Si", 0.126, 0.3834, 0.0452], ["Si", 0.3713, 0.1311, 0.0399], ["Si", 0.1335, 0.882, 0.038], ["Si", 0.3692, 0.6094, 0.0459], ["Si", 0.6191, 0.3793, 0.039], ["Si", 0.8727, 0.119, 0.0504], ["Si", 0.6278, 0.8796, 0.0475], ["Si", 0.8687, 0.6239, 0.0457], ["Si", 0.0009, 0.2411, 0.0081], ["Si", 0.2193, 0.0538, 0.9883], ["Si", 0.9776, 0.7662, 0.0032], ["Si", 0.2605, 0.477, 0.9885], ["Si", 0.4783, 0.2669, 0.9911], ["Si", 0.7757, 0.9791, 0.0018], ["Si", 0.515, 0.7313, 0.0105], ["Si", 0.7221, 0.5334, 0.9956], ["N", 0.8508, 0.6703, 0.5857], ["N", 0.9851, 0.9544, 0.8944], ["Zr", 0.5729, 0.7833, 0.8374], ["O", 0.9765, 0.5748, 0.8744], ["Zr", 0.4198, 0.0994, 0.5466], ["Zr", 0.941, 0.4305, 0.9204], ["O", 0.9899, 0.7927, 0.8308], ["N", 0.7508, 0.0448, 0.9507], ["N", 0.6889, 0.61, 0.8304], ["N", 0.3018, 0.9716, 0.5806], ["Zr", 0.4241, 0.2487, 0.8196], ["Zr", 0.2147, 0.0273, 0.7694], ["N", 0.1424, 0.3092, 0.6349], ["Zr", 0.6414, 0.504, 0.8896], ["Zr", 0.7827, 0.2611, 0.8153], ["O", 0.9552, 0.3702, 0.803], ["Zr", 0.4431, 0.7869, 0.7402], ["O", 0.4632, 0.1118, 0.8671], ["N", 0.6078, 0.2076, 0.7953], ["Zr", 0.3529, 0.5227, 0.8455], ["O", 0.8404, 0.2012, 0.752], ["O", 0.9526, 0.5074, 0.5016], ["Zr", 0.6924, 0.7691, 0.566], ["N", 0.4382, 0.4363, 0.7889], ["Zr", 0.8749, 0.9493, 0.8348], ["Zr", 0.3144, 0.9933, 0.8739], ["O", 0.124, 0.1071, 0.7122], ["N", 0.6235, 0.1734, 0.6853], ["O", 0.2481, 0.13, 0.8315], ["Zr", 0.6334, 0.3351, 0.5394], ["Zr", 0.765, 0.5432, 0.6287], ["O", 0.4443, 0.6794, 0.7986], ["O", 0.0072, 0.4676, 0.5911], ["O", 0.2124, 0.3038, 0.7632], ["O", 0.2151, 0.5398, 0.7975], ["O", 0.4415, 0.8079, 0.9714], ["O", 0.6468, 0.6866, 0.636], ["Zr", 0.0139, 0.6189, 0.5488], ["Zr", 0.9402, 0.0579, 0.7261], ["O", 0.2977, 0.5783, 0.9489], ["O", 0.0464, 0.8067, 0.5702], ["N", 0.8138, 0.9451, 0.7634], ["Zr", 0.1812, 0.8168, 0.6845], ["O", 0.7571, 0.2274, 0.5949], ["Zr", 0.5646, 0.0773, 0.7504], ["O", 0.8467, 0.9485, 0.6736], ["O", 0.0825, 0.9248, 0.6413], ["O", 0.0335, 0.0976, 0.7936], ["N", 0.0977, 0.1515, 0.9743], ["O", 0.7535, 0.782, 0.5044], ["O", 0.5245, 0.909, 0.7856], ["O", 0.4517, 0.8681, 0.8795], ["O", 0.6116, 0.6364, 0.9842], ["O", 0.4941, 0.7232, 0.5709], ["O", 0.5695, 0.9093, 0.6972], ["Zr", 0.1784, 0.4991, 0.6263], ["Zr", 0.0615, 0.7766, 0.8963], ["Zr", 0.7321, 0.0772, 0.6289], ["O", 0.5469, 0.2105, 0.9472], ["O", 0.8759, 0.8708, 0.9895], ["O", 0.4625, 0.6016, 0.7111], ["Zr", 0.4959, 0.2952, 0.6501], ["O", 0.3924, 0.1273, 0.7631], ["Zr", 0.1985, 0.2691, 0.9226], ["O", 0.223, 0.6772, 0.8629], ["O", 0.8821, 0.1845, 0.6689], ["O", 0.2224, 0.8624, 0.9148], ["O", 0.1236, 0.1377, 0.458], ["O", 0.3508, 0.3514, 0.9724], ["Zr", 0.4163, 0.9717, 0.6469], ["O", 0.6244, 0.6195, 0.4662], ["O", 0.6357, 0.7143, 0.7488], ["Zr", 0.31, 0.4987, 0.7409], ["O", 0.1137, 0.6411, 0.4733], ["N", 0.6082, 0.1516, 0.4842], ["O", 0.8478, 0.6931, 0.6824], ["O", 0.2689, 0.3511, 0.8593], ["Zr", 0.9694, 0.2823, 0.6145], ["O", 0.3053, 0.1999, 0.509], ["Zr", 0.3564, 0.7321, 0.9212], ["O", 0.6312, 0.4249, 0.6674], ["Zr", 0.9869, 0.5674, 0.705], ["O", 0.8805, 0.4304, 0.6699], ["N", 0.9888, 0.622, 0.7676], ["O", 0.4658, 0.9695, 0.5037], ["Zr", 0.7574, 0.3076, 0.7037], ["N", 0.7704, 0.4981, 0.9427], ["O", 0.4889, 0.6332, 0.884], ["Zr", 0.8832, 0.5464, 0.8184], ["O", 0.7743, 0.3183, 0.4981], ["O", 0.1579, 0.4679, 0.6985], ["O", 0.6743, 0.4789, 0.5779], ["O", 0.2009, 0.6181, 0.571], ["O", 0.284, 0.0837, 0.9358], ["O", 0.1292, 0.4248, 0.9486], ["Zr", 0.1026, 0.9856, 0.5681], ["N", 0.0805, 0.6711, 0.6572], ["Zr", 0.6377, 0.0917, 0.9024], ["Zr", 0.9283, 0.1111, 0.9226], ["O", 0.0928, 0.8841, 0.7427], ["O", 0.7907, 0.4023, 0.8625], ["O", 0.5541, 0.0194, 0.6065], ["O", 0.0336, 0.9722, 0.5068], ["O", 0.3702, 0.4869, 0.6256], ["O", 0.7418, 0.4318, 0.7598], ["O", 0.3842, 0.3539, 0.6994], ["O", 0.5148, 0.4295, 0.5009], ["O", 0.0016, 0.1283, 0.5837], ["Zr", 0.595, 0.5422, 0.7724], ["N", 0.3513, 0.7797, 0.6457], ["O", 0.2596, 0.7013, 0.7371], ["O", 0.019, 0.7032, 0.9554], ["O", 0.9094, 0.2935, 0.9676], ["N", 0.8008, 0.1312, 0.8652], ["O", 0.2474, 0.8917, 0.8139], ["Zr", 0.9338, 0.806, 0.6294], ["O", 0.5101, 0.3907, 0.8697], ["O", 0.7799, 0.9096, 0.5944], ["N", 0.037, 0.2638, 0.8878], ["O", 0.2826, 0.7854, 0.5006], ["O", 0.36, 0.1477, 0.6581], ["O", 0.3278, 0.933, 0.7154], ["Zr", 0.4701, 0.6337, 0.6407], ["Zr", 0.1438, 0.7215, 0.7953], ["Zr", 0.2232, 0.2538, 0.6927], ["O", 0.7098, 0.8955, 0.8584], ["Zr", 0.3193, 0.7736, 0.564], ["O", 0.4968, 0.2538, 0.5817], ["Zr", 0.7429, 0.8327, 0.7162], ["Zr", 0.1044, 0.2714, 0.8185]]}, "definitions": "The barrier for holes is the channel's valence edge less the insulator's, and that for electrons is the insulator's conduction edge less the channel's. By our own rule, the glass's valence edge passes over one filled level for every 20 anions, which in oxides usually puts it 0.2 to 0.7 eV under the highest, and with nitrogen can put it further. Its conduction edge passes over up to as many empty levels that are spread over fewer than ten atoms.", "run_times": ["r²SCAN and HSE06 on the channel's crystal in our DFT code (8 atoms): 26 s on 16 vCPUs (Intel Xeon).", "melt, quench and vibrations of the glass with PET-MAD, 6 runs (101 atoms): 2,112 to 2,162 s each on 4 vCPUs (AMD EPYC).", "r²SCAN relaxation of the glass in our DFT code, 6 runs (101 atoms): 88 to 740 s each on 16 vCPUs (AMD EPYC).", "levels of the glass in our DFT code, once with HSE06 and twice with dielectric-dependent PBE0, 6 runs (101 atoms): 194 to 850 s each on 16 vCPUs (AMD EPYC, Intel Xeon).", "melt and quench of the insulator on the channel with PET-MAD, 10 runs (218 atoms): 672 to 1,365 s each on 16 vCPUs (AMD EPYC, Intel Xeon).", "r²SCAN relaxation of the stack in our DFT code, 10 runs (218 atoms): 125 to 388 s each on 16 vCPUs (AMD EPYC, Intel Xeon)."]}